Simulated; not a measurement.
{"series": "CHCHCHCHCCHCH*, on the clean faces of conductors", "what_changes": "the face", "about": "These values are gathered from the members' own records, and the series may have further members that aren't given here. A pair of members is compared in the methods that have both. The methods disagree on it if two put it in opposite orders, each by more than any stated margin, and it's otherwise too close to tell if one is within that margin. Signs are counted likewise. A percentage is null where the mean size is within the margin. Agreement between methods doesn't show that they're right.", "quantities": [{"quantity": "the energy of 7 CH4(g) → CHCHCHCHCCHCH* + 11 H2(g), in eV", "methods_and_checks": ["Plane-wave PAW DFT. rev-vdW-DF2 made the structures and vibrations, from starts that learned potentials proposed, and r²SCAN+rVV10, optB88-vdW and RPBE are single points on those structures. optB88-vdW is close kin to rev-vdW-DF2, so their agreement shows little, and RPBE has no dispersion, so it binds large fragments too weakly. A star marks what is adsorbed. Each fragment is alone in its cell on a clean face, where a film that grows is crowded and rough. Energies are electronic, with no zero-point energy unless they say so. Against 9 binding energies of H, O and small molecules on Ru, Rh and Ir, derived from measurements, the mean absolute error was 0.33 eV (29% of the mean size) in rev-vdW-DF2, 0.49 (43%) in r²SCAN+rVV10, 0.33 (29%) in optB88-vdW and 0.29 (25%) in RPBE. In rev-vdW-DF2, all of them were too strong. RPBE's error is mostly that of NH₃ and two alkanes, which it binds too weakly or not at all. In rev-vdW-DF2, 7 differences between them of over 0.2 eV (0.61 on average) were 25% off, and 100% had the right sign. So rev-vdW-DF2 missed our pass mark (0.2 eV and 25%, with differences under 50% off and 85% right in sign). Trends between faces are barely tested. No measured case had a halogen, a precursor or a large ligand, or was on Mo or a compound."], "members": [{"member": "NiSi(010)", "rev-vdW-DF2": 6.79, "r²SCAN+rVV10": 7.36, "optB88-vdW": 6.68, "RPBE": 8.96}, {"member": "Rh(100)", "rev-vdW-DF2": 5.36, "r²SCAN+rVV10": 5.89, "optB88-vdW": 5.5, "RPBE": 8.11}, {"member": "η₂-CuAl(001)", "rev-vdW-DF2": 8.11, "r²SCAN+rVV10": 9.26, "optB88-vdW": 7.84, "RPBE": 10.21}], "agreement": {"margin": 0.05, "all methods but RPBE": {"on_each_member's_sign": {"agree": 3, "disagree": 0}, "on_each_pair's_order": {"agree": 3, "disagree": 0}}, "all methods": {"on_each_member's_sign": {"agree": 3, "disagree": 0}, "on_each_pair's_order": {"agree": 3, "disagree": 0}}, "r²SCAN+rVV10 against rev-vdW-DF2": {"on_each_member's_sign": {"agree": 3, "disagree": 0}, "on_each_pair's_order": {"agree": 3, "disagree": 0}, "mean_difference": 0.75, "mean_absolute_difference_as_percent_of_the_mean_size": 11.1, "mean_absolute_difference_in_changes_between_members_as_percent_of_their_mean_size": 22.5}, "optB88-vdW against rev-vdW-DF2": {"on_each_member's_sign": {"agree": 3, "disagree": 0}, "on_each_pair's_order": {"agree": 3, "disagree": 0}, "mean_difference": -0.08, "mean_absolute_difference_as_percent_of_the_mean_size": 2.6, "mean_absolute_difference_in_changes_between_members_as_percent_of_their_mean_size": 14.9}, "RPBE against rev-vdW-DF2": {"on_each_member's_sign": {"agree": 3, "disagree": 0}, "on_each_pair's_order": {"agree": 3, "disagree": 0}, "mean_difference": 2.34, "mean_absolute_difference_as_percent_of_the_mean_size": 34.6, "mean_absolute_difference_in_changes_between_members_as_percent_of_their_mean_size": 23.6}}}]}